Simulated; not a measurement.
{"formula": "Ba3Er2O5Cl2", "space_group": "I4/mmm", "property": "quasiparticle band gap", "method": {"name": "G₀W₀ from r²SCAN, without phonons or spin–orbit coupling", "program": "our DFT code", "known_error": "In our tests on five crystals with 4f electrons in the core, to which it gave 4 to 7 eV, G₀W₀ from r²SCAN lay 0.4 to 2.2 eV above the measured gap, mostly an edge of absorption, which real 4f levels can lower."}, "notes": ["The 4f electrons of Er are held in the core, so this is the gap between the other bands, and any 4f level inside it is missed. There is no harder PAW file with that core, so every run has the usual one for Er.", "Excitons absorb light below this gap: by some tens of meV in a covalent semiconductor, by up to several tenths of an eV in an oxide, and by 1 to 4 eV where molecular ions or separate groups, such as NO₂⁻ or VO₄³⁻, hold them.", "Our DFT code gives the quasiparticle levels, and our own scripts extrapolate them in plane waves and k-points and interpolate them onto a denser mesh of k-points.", "Coordinates of k are in the reciprocal axes of the conventional cell.", "The remaining notes are on the crystal's structure and ground state.", "Er is calculated as trivalent, with its 4f electrons held in the core, so their moment and levels are left out. Its PAW file is pslibrary's, regenerated with an added f projector that was set by agreement with VASP."], "caution": "Some of these results are doubtful; see the notes after them.", "values": {"band_gap_eV": 5.89, "gap_type": "indirect, but nearly direct", "valence_top_at": "zone-boundary point k = (0.5, 0.5, 0)", "conduction_bottom_at": "zone-boundary point k = (0, 0, 1)", "least_direct_gap_eV": 5.93, "least_direct_gap_at": "zone-boundary point k = (0, 0, 1)", "numerical_error_eV": 0.13, "quasiparticle_weight_at_valence_top": 0.76, "quasiparticle_weight_at_conduction_bottom": 0.85, "gap_between_the_same_states_in_r²SCAN_eV": 4.29, "gap_between_the_same_states_with_bare_exchange_eV": 13.3}, "structure": {"cell": {"a": 4.386, "c": 24.819}, "sites": [["Ba", "2a", 0, 0, 0], ["Ba", "4e", 0, 0, 0.1612], ["Er", "4e", 0, 0, 0.4154], ["O", "2b", 0, 0, 0.5], ["O", "8g", 0, 0.5, 0.0956], ["Cl", "4e", 0, 0, 0.2954]], "relaxed_in": "r²SCAN", "starting_structure": "a calculated one from the Open Quantum Materials Database"}, "ground_state": {"method": "r²SCAN", "program": "our DFT code", "energy_above_hull_meV_per_atom": 0, "band_gap_eV": 4.23, "magnetic_order_without_4f_moments": "none"}, "notes_on_the_results": {"notes": ["Other k-points, in another valley or along a flat band, lie so near an edge in energy that whether the gap is direct is too close to tell. Taken at face value, the valence band is 0.03 eV lower at Γ than at the zone-boundary point k = (0.5, 0.5, 0).", "In r²SCAN the valence-band top is at the zone-boundary point k = (0, 0, 1), where G₀W₀'s band is too near its own top to tell which is higher.", "On 49 k-points, with the screening and the empty bands cut off at 100 eV, G₀W₀'s gap is an unconverged 5.30 eV. Extrapolating the mesh, from 25 and 49 points, changes that by 0.00 eV. Extrapolating the basis, by runs with harder PAW files and cutoffs of up to 260 eV on a coarser mesh, and by a remainder that is fitted to higher cutoffs in small cells, changes it by +0.59 eV. An edge lies between the mesh's points, where the correction is interpolated. The numerical error is about ±0.13 eV, mostly from the basis."]}, "run_times": {"this_property": ["Our DFT code, G₀W₀@r²SCAN quasiparticle energies with their ground state, 3 runs (12 atoms): from 22 s (25 k-points, 590 bands, 100 eV screening cutoff) to 61 s (16 k-points, 631 bands, 105 eV screening cutoff) on 4 vCPUs, summing to 1.9 min.", "Our DFT code, G₀W₀@r²SCAN quasiparticle energies with their ground state, 2 runs (12 atoms): 32 s (49 k-points, 590 bands, 100 eV screening cutoff) and 59 s (16 k-points, 1,197 bands, 165 eV screening cutoff) on 16 vCPUs (AMD EPYC).", "Our DFT code, G₀W₀@r²SCAN quasiparticle energies with their ground state (12 atoms, 16 k-points, 2,321 bands, 260 eV screening cutoff): 1.7 min on 60 vCPUs (Intel Xeon).", "Our DFT code, r²SCAN single point with band energies (12 atoms, 49 k-points, bands at 15 k-points): 11 s on 4 vCPUs (Intel Xeon).", "Together these used 2.2 vCPU-hours."]}}